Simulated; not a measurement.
{"formula": "Cu2ZnGeSe4", "space_group": "I-42m", "property": "an insulator's optical gap, which is its quasiparticle gap less the exciton's binding", "method": {"name": "G₀W₀ with the Wannier–Mott model, starting from the crystal as relaxed in HSE06", "program": "dft", "as_run": ["Optical gap by G₀W₀, with the Wannier–Mott model in place of the Bethe–Salpeter equation, in the DFT code, from r²SCAN's states on its structure from HSE06. Spin–orbit coupling, phonons and the ions' screening are left out."], "by_quantity": ["optical gap: G₀W₀ and the Wannier–Mott model, for the lowest exciton, which may be dark or indirect; with the binding by the Wannier–Mott model"], "in_general": "The lowest singlet exciton's binding energy is taken off G₀W₀'s gap from r²SCAN. Spin–orbit coupling, phonons and the ions' screening are left out. The result missed 45 measured optical gaps above 3 eV by 0.4 eV on average, against HSE06's 0.8. It averaged 0.3 eV too low above 5 eV. Those tests extrapolated the basis, where this calculation takes the DFT code's correction for it, and their errors needn't hold where compact d or f levels form a band edge. The DFT code calculates the quasiparticle levels and solves the equation. Our own scripts extrapolate both in k-points, apply the DFT code's correction for the incomplete basis, subtract the binding from the gap, and use the Wannier–Mott formula for an exciton that is too wide.", "caveats": ["No parameter was fitted to measurement, but r²SCAN is G₀W₀'s usual start here because it came nearest to measured gaps in tests, which may have included this crystal."]}, "caution": "Some of these results are doubtful; see the notes after them.", "values": {"optical_gap_by_G₀W₀_and_the_Wannier–Mott_model_in_eV": "0.69 (with the binding by the Wannier–Mott model)", "energy_of_the_lowest_direct_exciton_by_G₀W₀_and_the_Wannier–Mott_model_in_eV": 0.69, "excess_of_the_least_direct_gap_over_the_band_gap_by_G₀W₀_before_the_exciton_in_eV": 0, "binding_energy_of_the_exciton_that_the_optical_gap_counts_in_eV": "0.0 (by the Wannier–Mott model)", "band_gap_by_G₀W₀_before_the_exciton_in_eV": 0.69, "is_found_to_have_a_dark_or_weak_lowest_exciton_with_no_bright_line_within_0.4_eV_(counted_as_no_if_its_brightness_isn't_calculated)": false}, "structure": {"cell": {"a": 5.601, "c": 11.276}, "sites": [["Cu", "4d", 0, 0.5, 0.25], ["Zn", "2a", 0, 0, 0], ["Ge", "2b", 0, 0, 0.5], ["Se", "8i", 0.2421, 0.2421, 0.3731]], "relaxed_in": "HSE06", "starting_structure": "a calculated one from the Materials Project"}, "notes_on_the_results": {"notes": ["Optical gap by G₀W₀, with the Wannier–Mott model in place of the Bethe–Salpeter equation, in the DFT code, from r²SCAN's states on its structure from HSE06. Spin–orbit coupling, phonons and the ions' screening are left out.", "Band gap by G₀W₀: 0.69 eV, direct, at Γ.", "The bands' curvature at r²SCAN's least direct gap suggests an exciton with a radius of 207 Å, too wide for the equation's k-meshes, so the equation wasn't tried. The Wannier–Mott model stands in, with r²SCAN's masses and an electronic permittivity of 11.30 by perturbation theory. It gives a binding energy of 0.00 eV. The exciton's brightness isn't calculated.", "Optical gap: 0.69 eV, with a numerical error of about 0.25 eV. That error's share from the basis isn't measured for this crystal, but is taken as 40% of G₀W₀'s correction for it, and at least 0.25 eV.", "In r²SCAN the edge states lie only 0.14 eV apart, which screens too strongly, so one step of GW from it is unreliable.", "The compact d levels of Cu and Zn converge very slowly with the basis in GW, so where they form a band edge, the gap rests on the DFT code's correction for that basis, and may be off by a few tenths of an eV. But its accuracy isn't established for Zn, where the error may be larger."], "on_the_method": {"caveats": ["The bands' curvature at r²SCAN's least direct gap suggests an exciton with a radius of 207 Å, too wide for the equation's k-meshes, so the equation wasn't tried. The Wannier–Mott model stands in, with r²SCAN's masses and an electronic permittivity of 11.30 by perturbation theory. It gives a binding energy of 0.00 eV.", "The compact d levels of Cu and Zn converge very slowly with the basis in GW, so where they form a band edge, the gap rests on the DFT code's correction for that basis, and may be off by a few tenths of an eV. But its accuracy isn't established for Zn, where the error may be larger."], "uncertainty_of_the_calculation": {"optical gap": "0.25 eV"}}}, "run_times": {"this_calculation": ["G₀W₀@r²SCAN quasiparticle energies with their ground state (8 atoms, 32 k-points, 466 bands, 100 eV screening cutoff): 40 s on 4 vCPUs (AMD EPYC).", "G₀W₀@r²SCAN quasiparticle energies with their ground state (8 atoms, 75 k-points, 466 bands, 100 eV screening cutoff): 22 s on 16 vCPUs (AMD EPYC).", "G₀W₀@r²SCAN quasiparticle energies without the basis correction, with their ground state (8 atoms, 75 k-points, 466 bands, 100 eV screening cutoff): 72 s on 4 vCPUs (Intel Xeon).", "G₀W₀@r²SCAN quasiparticle energies with the basis correction, with their ground state (8 atoms, 75 k-points, 309 bands, 100 eV screening cutoff): 64 s on 4 vCPUs (Intel Xeon).", "r²SCAN single point with band energies, 2 runs (8 atoms): 10 s (147 k-points, bands at 12 k-points) and 29 s (245 k-points, bands at 53 k-points) on 4 vCPUs (AMD EPYC).", "r²SCAN single point (8 atoms, 245 k-points): 9 s on 4 vCPUs (AMD EPYC 9R45).", "r²SCAN DFPT permittivity and Born charges with their ground state (8 atoms, 432 k-points, 1,152-point k-mesh for the field's response in a reduced basis): 9.9 min on 16 vCPUs (AMD EPYC).", "Together these used 3.0 vCPU-hours."]}}